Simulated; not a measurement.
{"formula": "Ba2MnScTe5", "space_group": "Cmc2_1", "property": "orbital make-up of the electronic states", "method": {"name": "r²SCAN+rVV10, with Löwdin's projections of the states", "program": "our DFT code", "known_error": "In our tests on 61 crystals, our DFT code and VASP agreed within 0.05 eV on a centre and 1 point on a share nine times in ten, but another choice of orbitals often changes a share by 10 to 60% of itself, and typically moves a centre by 0.1 eV, or by 0.3 for an early metal's d and 0.7 for a metal's p."}, "notes": ["Our DFT code projects the states on free atoms' orbitals, made orthogonal by Löwdin's method, and our own script averages over energy, so counts and shares are approximate.", "A shell's centre is the mean energy of the middle 80% of its filled states, over all its element's atoms, and its marks are the means around their 10% and 90% points. Its count includes its share of the bonds, so a formally empty shell has one too.", "Energies are from the Fermi level, and states are counted down to −12 eV, or −17 for Ba 5p, Sc 3d, Te 5s and Te 5p. A shell may have gaps between its marks, so its centre is a mean and needn't be a level. Weight in a distant band can pull a mark far out, and the centre too.", "Densities of states are of both spins, and are converged to about 5%, except beside narrow peaks and in dips. Those at the Fermi level are averaged over about 0.1 eV, so beside a steep edge they take in its tail.", "The rest of the states lies in shells that aren't named, such as most elements' outer s, or in no orbital, as between the atoms. Most metals' empty p shells aren't projected on, so their neighbours' counts and shares take in part of that weight.", "The empty d shell of Ba is projected on for the shares, and not for the counts.", "The d shells of Ba and Sc are wide enough to take in part of the neighbours' states, so their weight in the filled states and at the Fermi level can be too high.", "These states are calculated without spin–orbit coupling, which would split Ba 5p and Te 5p.", "The remaining notes are on the crystal's structure and ground state.", "r²SCAN+rVV10 can give a metal moments that are too large, or that the real one lacks, and can choose the wrong order."], "structure": {"cell": {"a": 4.462, "b": 19.718, "c": 13.869}, "sites": [["Ba", "4a", 0, 0.1247, 0], ["Ba", "4a", 0, 0.1256, 0.3668], ["Mn", "4a", 0, 0.4377, 0.1038], ["Sc", "4a", 0, 0.2, 0.6982], ["Te", "4a", 0, 0.0439, 0.7067], ["Te", "4a", 0, 0.3065, 0.0505], ["Te", "4a", 0, 0.3016, 0.3355], ["Te", "4a", 0, 0.3442, 0.6837], ["Te", "4a", 0, 0.4993, 0.9369]], "relaxed_in": "r²SCAN+rVV10", "starting_structure": "a calculated one from the Alexandria database"}, "values": {"filled_shells": {"Ba 5p": {"electrons_per_atom": 6.0, "centre_eV": -12.91, "lower_mark_eV": -13.1, "upper_mark_eV": -12.2}, "Mn 3d": {"electrons_per_atom": 5.4, "centre_eV": -3.08, "lower_mark_eV": -3.8, "upper_mark_eV": -1.2}, "Sc 3d": {"electrons_per_atom": 1.7, "centre_eV": -1.86, "lower_mark_eV": null, "upper_mark_eV": -0.9}, "Te 5s": {"electrons_per_atom": 1.8, "centre_eV": -10.27, "lower_mark_eV": -11.2, "upper_mark_eV": -9.1}, "Te 5p": {"electrons_per_atom": 5.0, "centre_eV": -1.82, "lower_mark_eV": -3.5, "upper_mark_eV": -0.6}}, "states_at_the_fermi_level_per_eV_per_atom": 0.27, "mean_states_per_eV_per_atom_in_ranges_from_the_fermi_level": {"−1.5 to 0 eV": 0.95, "−0.3 to 0 eV": 0.37, "0 to 0.3 eV": 0.21, "0 to 1.5 eV": 0.083}, "shares_at_the_fermi_level_percent": {"Te 5p": 80, "Mn 3d": 10, "Ba 5d": 4, "Sc 3d": 3, "the rest": 4}, "states_at_the_fermi_level_per_eV_per_atom_of_its_element": {"Ba 5d": 0.044, "Mn 3d": 0.24, "Sc 3d": 0.061, "Te 5s": 0.002, "Te 5p": 0.39}}, "ground_state": {"method": "r²SCAN+rVV10", "program": "our DFT code", "energy_above_hull_meV_per_atom": 48, "magnetic_order": "ferromagnetic"}, "notes_on_the_results": {"notes": ["Part of Sc 3d lies far down, among the s bands, which pull its lower mark down to −6.3 eV, so that isn't given as a value.", "Within 1.5 eV of the Fermi level the density of states, per eV and atom and averaged over about 0.1 eV, is highest (1.58) at −1.30 eV. It stays above half of that from −2.28 to −0.48 eV, which reaches beyond those 1.5 eV. Unaveraged, it is under 0.002, as in a gap or a very light band, from about +0.77 to +1.22 eV."]}, "run_times": {"this_property": ["Our DFT code, r²SCAN+rVV10 single point with density of states, 2 runs (18 atoms, 192 k-points, 1,125-point k-mesh for the density of states, spin-polarised): 19 min each on 16 vCPUs (AMD EPYC).", "Of these, the runs added for the analysis of the shells (methods run: r²SCAN+rVV10) used 5.2 vCPU-hours.", "Of these, the runs added for the analysis of the Fermi level (methods run: r²SCAN+rVV10) used 5.0 vCPU-hours.", "A calculation may also rest on runs that weren't added for it."]}}